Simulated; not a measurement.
{"formula": "GaNbO4", "space_group": "C2/m", "property": "point defect", "of": {"defect": "O vacancy", "site": ["O", "4i", 0.1379, 0, 0.0162]}, "method": {"name": "r²SCAN supercell at one k-point, searched from several starting structures in PBEsol, relaxed in VASP, given its energies by single points in our DFT code, corrected for its size, and set against HSE06's band edges", "program": "VASP 6.6.1 for the supercells' structures, with our DFT code for their energies, our DFT code for the band edges and the permittivity, our DFT code for the search for higher spins, and pydefect 0.10.1 for the correction", "known_error": "Seven anion vacancies' levels were 0.6 eV from measured ones on average; formation energies were 0.5 eV off for Schottky and Frenkel pairs, nearly all in halides, and a like calculation of neutral oxygen vacancies was 0.8 eV off. All those tests but the oxygen vacancies' had VASP's energies for the supercells, and not our DFT code's. For those energies the cells weren't relaxed again in our DFT code, which would usually change the energies only slightly. A capture's relaxation and emission peak are more sensitive to that."}, "notes": ["The remaining notes are on the crystal's structure and ground state.", "In a wide-gap oxide of Ti, V, Nb, Ta, Mo or W, the gap in r²SCAN is typically 0 to 15% below the measured edge of absorption, by our tests."], "caution": "Some of these results are doubtful; see the notes after them.", "values": {"host_band_gap_eV": 5.12, "stable_charges": [2, 0, -1, -2], "transition_levels": [{"charges": "+2/0", "above_valence_band_eV": 3.53, "below_conduction_band_eV": 1.59}, {"charges": "0/-1", "above_valence_band_eV": 4.18, "below_conduction_band_eV": 0.94}, {"charges": "-1/-2", "above_valence_band_eV": 4.87, "below_conduction_band_eV": 0.25}], "formation_energy_with_fermi_level_at_valence_band_top_eV": {"+2": -5.13, "+1": -1.14, "0": 1.93, "-1": 6.11, "-2": 10.98}, "formation_energy_with_fermi_level_in_mid_gap_eV": -0.01, "growth_for_these_energies": {"favours_the_defect": "most", "chemical_potentials_from_elements_at_0_K_eV": {"O": -3.45}, "in_equilibrium_with": ["solid GaO from our own calculations", "solid Nb₁₂O₂₉ from the Materials Project"]}, "opposite_growth": {"chemical_potentials_from_elements_at_0_K_eV": {"O": -1.1}, "in_equilibrium_with": ["O₂ gas at 1000 K and 1 bar"], "adds_to_formation_energy_eV": 2.35}, "unpaired_electrons": {"+2": 0, "0": 0, "-1": 1, "-2": 2}, "capture_of_a_carrier": {"charge_before": 0, "captures": "hole", "zero_phonon_line_eV": 3.07, "relaxation_energy_eV": 1.68, "mean_phonon_energy_meV": 39, "huang_rhys_factor": 43.4, "classical_barrier_to_nonradiative_capture_eV": 0.29, "emission_peak_if_radiative_eV": 1.39, "emission_width_at_300_K_eV": 0.75}}, "structure": {"cell": {"a": 12.491, "b": 3.795, "c": 6.622, "beta": 107.9}, "sites": [["Ga", "4i", 0.1976, 0, 0.316], ["Nb", "4i", 0.1035, 0, 0.7323], ["O", "4i", 0.0543, 0, 0.3649], ["O", "4i", 0.1379, 0, 0.0162], ["O", "4i", 0.259, 0, 0.6454], ["O", "4i", 0.3621, 0, 0.2979]], "relaxed_in": "r²SCAN", "starting_structure": "a measured one from the Crystallography Open Database"}, "ground_state": {"method": "r²SCAN", "program": "our DFT code", "energy_above_hull_meV_per_atom": 0, "magnetic_order": "none"}, "notes_on_the_results": {"notes": ["Charges from +2 to −2 were calculated, in a supercell of 72 atoms whose images lie 9.5 Å apart. There, at one mean-value k-point, away from Γ, VASP relaxed 14 defect structures with PBEsol, and then, with r²SCAN, the best at each charge that the defect held. A relaxation stops, often at its first step in the second functional, once it is predicted to gain under 4 meV more in the first or 8 meV in the second, and that gain is counted. One that runs out of steps may have up to 50 meV left. The size correction (after Kumagai and Oba) uses a static permittivity of 11.7 to 18.9 by axis. Of three sites it is on the one that is lowest at a charge of +2, by 0.02 and 0.76 eV in PBEsol. Its other charges were started only there, and on another site its levels may differ. Of the four sites that O has, only three were calculated.", "Aligned by the mean electrostatic potential, HSE06's valence-band top lies 0.73 eV below r²SCAN's, and its conduction-band bottom 0.39 eV above r²SCAN's, whose gap is 4.00 eV with the supercell's settings. Unless it is said below, a deep level stays put while those edges move, so its depth changes by that edge's shift.", "The formation energies and levels are from single points in our DFT code with r²SCAN, at the same k-point, on the structures that VASP relaxed: the perfect cell's and the defect's at charges of +2, +1, 0, −1 and −2. The elements' energies are our DFT code's too, as the chemical potentials are. The structures, the spins, the orbitals that decide which states count and the relaxation that follows a capture are VASP's. So are r²SCAN's own gap and band edges above, and the energy by which the perfect crystal traps a carrier, which therefore compares only roughly with the energies here.", "The level (+2/0) takes more than one electron at once (negative U), and there the charge +1 lies 0.46 eV higher.", "At a charge of +2, its nearest Nb (at first 1.80 Å away) moves about 0.45 Å outwards, and its nearest Ga (at first 1.89 Å away) moves about 0.25 Å outwards. At a charge of 0, its nearest Nb (at first 1.80 Å away) moves about 0.05 Å inwards, and its nearest Ga (at first 1.89 Å away) moves about 0.7 Å inwards. At a charge of −1, with one unpaired electron and 79% of the atoms' spin on one Nb, its nearest Nb (at first 1.80 Å away) moves about 0.05 Å inwards, and its nearest Ga (at first 1.89 Å away) moves about 0.8 Å inwards. At a charge of −2, with two unpaired electrons and 81% of the atoms' spin on one Nb, its nearest Nb (at first 1.80 Å away) moves about 0.05 Å inwards, and its nearest Ga (at first 1.89 Å away) moves about 0.9 Å inwards.", "Where a closed shell's last filled and first empty orbitals lay close in energy and were at least partly localised, our DFT code relaxed it in r²SCAN both without spin and as a triplet. For the charge of −2, where they lay 0.08 eV apart, the triplet was then relaxed in VASP too, and there it lies 0.48 eV lower than the closed shell, and so takes its place. No state with opposed spins and no net moment was sought.", "At a charge of 0 the defect can capture a hole from the valence-band top, which frees 3.07 eV. The atoms then move, by 6.1 amu^½ Å in mass-weighted distance, and give 1.68 eV to phonons, so the emission peaks at 1.39 eV. Of that relaxation, 0.36 eV is the correction for the cell's size, mostly for the ions' polarisation beyond it. The motion and its forces are only those within the cell. By the forces that set off that motion, the phonons' mean energy is 39 meV, and so the Huang–Rhys factor is 43. That makes the band 0.60 eV wide at half its height in the cold, and 0.75 eV at 300 K. The two states' parabolas cross 0.29 eV up, which is the classical barrier to capture without light. Any error in HSE06's gap passes into these energies. This capture is at the level (+1/0), 3.07 eV above the valence-band top and 2.06 eV below the conduction-band bottom. That isn't among the levels above, since the state at a charge of +1 misses being stable by 0.46 eV where it comes nearest. In that state, with one unpaired electron and 62% of the atoms' spin on one Nb and one Ga, its nearest Nb (at first 1.80 Å away) moves about 0.1 Å outwards, and its nearest Ga (at first 1.89 Å away) moves about 0.05 Å inwards. Stiff modes rule the phonons' mean energy, so the Huang–Rhys factor is a lower bound. The hole is taken from its band's edge, though by this method it first traps itself in this crystal, by 0.57 eV, which would lower the zero-phonon line by as much. In our tests in GaN, this method's emission peaks were 0.15 to 0.9 eV too low.", "That near the conduction-band bottom, and at so high a charge, (−1/−2) may not lie in the gap at all, given the error of the correction for the cell's size.", "O₂ is taken as no richer than at 1000 K and 1 bar, and all else is at 0 K. With the Fermi level less than 2.57 eV above the valence-band top its energy is below zero, so it would form until it had pushed the Fermi level back.", "The level (−1/−2) lies inside r²SCAN's own conduction band, and would leave the gap if it moved with that edge to HSE06's. By this method, the last electron at a charge of −2 is bound hardly more deeply, if at all, than one that traps itself in the perfect crystal, which gains 0.35 eV with its self-interaction avoided. So it may belong or pass to the host, and that charge may not be stable. Each charge's spin was chosen in PBEsol, unless a triplet was run as above, and at a k-point that splits degenerate levels, so a higher one may be the true one. In such a compound of Nb, HSE06's gap may be too wide as well as too narrow, and the levels' depths err with it. The edges' error also passes into the formation energies of charged states, and of those with a shallow or localised carrier.", "The remaining notes are on the crystal's structure and ground state.", "The crystal's relaxation began in space group C2 with 12 atoms in the primitive cell, and ended within 0.03 Å of the higher symmetry of space group C2/m."]}, "run_times": {"this_property": ["Our DFT code, r²SCAN single point, 7 runs: from 6 s (12 atoms, 72 k-points) to 2.7 min (71 atoms, 1 k-point) on 4 vCPUs, summing to 6.5 min.", "Our DFT code, HSE06 single point with band energies (12 atoms, 36 k-points, bands at 6 k-points): 44 s on 16 vCPUs (AMD EPYC).", "Our DFT code, r²SCAN single point with band energies (12 atoms, 135 k-points, bands at 4 k-points): 9 s on 4 vCPUs (AMD EPYC).", "Our DFT code, r²SCAN DFPT Γ-point phonons, permittivity and Born charges with their ground state (12 atoms, 72 k-points, further k-points of its own for the field's response): 23 s on 16 vCPUs (AMD EPYC).", "pydefect, finite-size charge corrections, 19 runs: 2 to 4 s each on 4 vCPUs (AMD EPYC), summing to 49 s.", "Our DFT code, r²SCAN relaxation of a supercell's atoms, to compare its spins, 2 runs (71 atoms, 1 k-point): 2.9 min (4 steps) and 8.7 min (spin-polarised, 6 steps) on 4 vCPUs (Intel Xeon).", "Its runs, timed or not, include those on the perfect crystal, and any on an element, but not those behind its hull of competing phases."]}}